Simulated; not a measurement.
{"formula": "Cs2KNpF6", "space_group": "R-3m", "property": "magnetic ground state among collinear orders", "method": {"name": "r²SCAN+U (U = 1 eV on Np)", "program": "dft", "known_error": "Our tests don't give its error for the magnetic order of a compound of Np or Pu, and it can choose the wrong order, or give one to a crystal that really has none."}, "notes": ["The moments are spins alone, and a site's is that within a sphere whose radius is about 0.4 of its atom's shortest bond.", "The values with spin–orbit coupling rest on a further run, with no atom moved and the spins started along c. All the others leave it out. A small change in an actinide's spin doesn't show that the coupling matters little.", "The moments on neptunium are the spins alone, without the orbital moment, which opposes the spin and is usually as large or larger. The real moments on neptunium, and their order, may be quite different, or they may vanish.", "With spin–orbit coupling a gap in r²SCAN+U is usually too narrow, so it needn't be nearer the real one than the gap without."], "caution": "Some of these results are doubtful; see the notes after them.", "values": {"magnetic_order": "ferromagnetic", "kind_of_order_is_decided_in_this_method": false, "net_moment_μB_per_formula_unit": 4.0, "magnetisation_T": 0.2, "site_moments_μB": {"Np": 3.42}, "with_spin_orbit": {"sizes_of_spin_moments_μB": {"Np": 3.3}, "net_spin_moment_μB_per_formula_unit": 3.88}, "without_it_on_the_same_k_points": {"sizes_of_spin_moments_μB": {"Np": 3.42}, "net_spin_moment_μB_per_formula_unit": 4.0}, "list_of_orders": [{"order": "spins opposed in 2/3 of the Np–Np pairs at 6.81 Å and 1/3 at 6.89 Å", "energy_meV_per_magnetic_atom": -0.1}, {"order": "spins opposed in none of the Np–Np pairs at 6.81 Å and all at 6.89 Å", "energy_meV_per_magnetic_atom": -0.1}, {"order": "parallel spins", "energy_meV_per_magnetic_atom": 0}, {"order": "spins opposed in 2/3 of the Np–Np pairs at 6.81 Å and 2/3 at 6.89 Å", "energy_meV_per_magnetic_atom": 0.0}]}, "structure": {"cell": {"a": 6.812, "c": 16.984}, "sites": [["Cs", "6c", 0, 0, 0.2608], ["K", "3a", 0, 0, 0], ["Np", "3b", 0, 0, 0.5], ["F", "18h", 0.1539, 0.8461, 0.5832]], "relaxed_in": "r²SCAN+U (U = 1 eV on Np)", "starting_structure": "a calculated one from the Alexandria database"}, "ground_state": {"method": "r²SCAN+U", "program": "dft", "energy_above_hull_meV_per_atom": 23}, "notes_on_the_results": {"notes": ["By their coarse meshes of k-points, the list's energies can be several meV off.", "The lowest orders that were compared lie within 1 meV per magnetic atom of each other, so in this method the crystal would order only below about 10 K, if at all, unless other pairs of spins couple more strongly.", "The crystal's relaxation began in space group Fm-3m with 10 atoms in the primitive cell, and didn't keep that symmetry.", "The magnetic order is undecided, since the lowest states are too close to rank with confidence. One of them has opposed spins and no net moment, and the values are for another.", "This is the lowest state found from four collinear starts. The list's distances and energies, per Np, are from rougher runs with fewer k-points, on the structure relaxed from parallel spins. With the full k-points, and relaxed only where that promised a gain, the best other state lies within 0.1 meV per Np of it. The gap depends on the order: in r²SCAN+U and on the same k-points, another state, with opposed spins and no net moment, has a gap that is 0.06 eV wider.", "The electrons with a U may settle in several states, and this is the lowest that a search found in this cell. The orbitals with a U have less symmetry than the starting structure, and the atoms were free to follow. An order of f orbitals can distort a crystal far more here than it really does. A run that starts from free atoms' orbitals, with high parallel spins, ends instead in another insulating state. That lies 39 meV per atom above the lowest state that a search of the orbitals finds, with both on a starting guess that a learned potential had relaxed and DFT hadn't."]}}